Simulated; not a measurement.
{"formula": "CaSi2O5", "space_group": "P-1", "property": "point defect", "of": {"defect": "Si vacancy", "site": ["Si", "2i", 0.3739, 0.3015, 0.93]}, "method": {"name": "r²SCAN supercell at one k-point, searched from several starting structures in PBEsol, corrected for its size, and set against HSE06's band edges", "program": "VASP 6.6.1, with our DFT code for the band edges and the permittivity, and pydefect 0.10.1 for the correction"}, "notes": ["Only the nearest neighbours are listed, so longer bonds may be left out.", "The remaining notes are on the crystal's structure and ground state.", "The measured crystal that matches it was made under high pressure, and may be only metastable at normal pressure.", "The gap in r²SCAN is typically 20 to 30% too narrow, by our tests."], "caution": "Some of these results are doubtful; see the notes after them.", "values": {"stable_charges": null, "transition_levels": null, "formation_energy_with_fermi_level_at_valence_band_top_eV": null, "formation_energy_with_fermi_level_in_mid_gap_eV": null}, "structure": {"cell": {"a": 6.52, "b": 7.243, "c": 7.55, "alpha": 69.52, "beta": 81.62, "gamma": 84.79}, "sites": [["Ca", "2i", 0.113, 0.5291, 0.2134], ["Ca", "2i", 0.318, 0.9587, 0.3202], ["Si", "1a", 0, 0, 0], ["Si", "1h", 0.5, 0.5, 0.5], ["Si", "2i", 0.1581, 0.1841, 0.5785], ["Si", "2i", 0.3, 0.7468, 0.778], ["Si", "2i", 0.3739, 0.3015, 0.93], ["O", "2i", 0.025, 0.8477, 0.2417], ["O", "2i", 0.0696, 0.199, 0.387], ["O", "2i", 0.1204, 0.8054, 0.9339], ["O", "2i", 0.2167, 0.496, 0.9002], ["O", "2i", 0.2496, 0.3998, 0.5386], ["O", "2i", 0.2537, 0.1002, 0.9853], ["O", "2i", 0.3263, 0.9985, 0.6338], ["O", "2i", 0.3846, 0.6893, 0.5809], ["O", "2i", 0.4499, 0.6573, 0.2554], ["O", "2i", 0.4779, 0.2761, 0.1231]], "relaxed_in": "r²SCAN", "starting_structure": "a measured one from the Crystallography Open Database"}, "ground_state": {"method": "r²SCAN", "program": "our DFT code", "energy_above_hull_meV_per_atom": 62, "magnetic_order": "none"}, "notes_on_the_results": {"notes": ["Charges from +2 to −4 were calculated, in a supercell of 128 atoms whose images lie 10.4 Å apart. There, at one mean-value k-point, away from Γ, VASP relaxed 72 defect structures with PBEsol, and then, with r²SCAN, the best at each charge that the defect held. A relaxation stops, often at its first step in the second functional, once it is predicted to gain under 4 meV more in the first or 8 meV in the second, and that gain is counted. One that runs out of steps may have up to 50 meV left. The size correction (after Kumagai and Oba) uses a static permittivity of 8.5 to 10.2 by axis. Of three sites it is on the one that is lowest at a charge of −4, by 2.40 and 2.82 eV in PBEsol. Its other charges were started only there, and on another site its levels may differ. Of the five sites that Si has, only three were calculated.", "The band edges are HSE06's, by our DFT code, 6.9 eV apart. Aligned by the mean electrostatic potential, HSE06's valence-band top lies 0.86 eV below r²SCAN's, and its conduction-band bottom 0.22 eV above r²SCAN's, whose gap is 5.85 eV with the supercell's settings. Unless it is said below, a deep level stays put while those edges move, so its depth changes by that edge's shift.", "The defect's levels aren't settled, since at a charge of −3 a run didn't finish or didn't settle.", "The study goes on without counting those runs of the defect, so none of the numbers below is settled. As the Fermi level rises through the gap, the defect's charge goes from +2 to +1, then 0, then −3, then −4. (+2/+1) lies 1.26 eV above the valence-band top and 5.68 eV below the conduction-band bottom. (+1/0) lies 1.61 eV above the valence-band top and 5.32 eV below the conduction-band bottom. (0/−3) isn't settled: it comes out 2.39 eV above the valence-band top and 4.55 eV below the conduction-band bottom, but would move towards the trapped hole's level by as much as that one is too deep, divided by its change of charge. The crossing (0/−4) doesn't depend on that, and lies 2.64 eV above the valence-band top. (−3/−4) lies 3.41 eV above the valence-band top and 3.53 eV below the conduction-band bottom: its hole traps itself on a single O (one with 2 Ca and 1 Si neighbours). That comes from the closed shell's own orbital, counted from the band edge, which avoids the self-interaction that spreads such a carrier. This level moves with that edge, so HSE06's shift is no part of its depth.", "At a charge of −4, one Si atom nearby moves 1.6 Å, to lie between two empty sites, and then has 5 O at 1.71 to 1.77 Å. At a charge of 0, one O atom nearby moves 1.6 Å, into the empty site, and then has 2 O at 1.43 to 1.49 Å. At a charge of +1, with one unpaired electron and 74% of the atoms' spin on two O, one O atom nearby moves 1.7 Å, into the empty site, and then has 2 O at 1.42 to 1.45 Å. At a charge of +2, one O atom nearby moves 1.6 Å, into the empty site, and then has 2 O at 1.38 to 1.47 Å, while one other O atom moves 1.4 Å, and 4 atoms have between them formed 3 O–O bonds of 1.38 to 1.48 Å. At a charge of −3 the defect has the trapped hole. 73% of its orbital is on one O, with 15% on another O nearby. The first O's bond to Si, of 1.65 Å, lengthens by 0.05 Å, and its 2 bonds to Ca, of 2.21 to 2.27 Å, lengthen by between 0.07 and 0.17 Å.", "Formation energy, not settled: 2.14 eV with the Fermi level in mid-gap (2.58 eV at the valence-band top and −11.73 eV at the conduction-band bottom), under the conditions of growth that favour the defect most, with a chemical potential, counted from the element at 0 K, of −6.86 eV for Si, in equilibrium with O₂ gas at 1000 K and 1 bar and solid SiO₂ from the Materials Project. Under the conditions that favour it least, it costs 6.86 eV more. Where the energy is below zero, the defect would form until it had moved the Fermi level. These energies put the crystal 62 meV per atom above its competing phases of other formulas, so it is taken as level with them, which narrows the chemical potentials' range or fixes them.", "At a charge of −3 the defect can capture an electron from the conduction-band bottom, which frees 3.53 eV. Its luminescence isn't settled, since its levels aren't, so these numbers are only for information. The atoms then move, by 2.8 amu^½ Å in mass-weighted distance, and give 1.49 eV to phonons, so the emission peaks at 2.04 eV. Of that relaxation, 0.38 eV is the correction for the cell's size, mostly for the ions' polarisation beyond it. The motion and its forces are only those within the cell. By the forces that set off that motion, the phonons' mean energy is 78 meV, and so the Huang–Rhys factor is 19. That makes the band 0.80 eV wide at half its height in the cold, and 0.84 eV at 300 K. The two states' parabolas cross 0.70 eV up, which is the classical barrier to capture without light. Any error in HSE06's gap passes into these energies.", "At a charge of 0 at least one starting structure didn't settle, or rearranged the whole cell, and is left out. At a charge of −2 or above, the vacancy's holes can bond the anions around it in many ways. So further starting structures brought those anions together, or moved one towards the empty site. The most promising new structures, if any, were also relaxed in r²SCAN, and count where it finds them clearly lower. A still lower one isn't ruled out.", "Another form of this crystal is 1 meV per atom lower, so this one may be unstable to a distortion that this supercell can't hold."], "on_the_method": {"known_error": "This sort of defect wasn't checked systematically, but donors' levels deeper than 0.1 eV were 0.4 eV from measured ones on average, and anion vacancies' 0.6 eV; formation energies were 0.5 eV off for Schottky and Frenkel pairs, nearly all in halides, and a like calculation of neutral oxygen vacancies was 0.8 eV off."}}, "run_times": {"this_property": ["Our DFT code, r²SCAN single point (32 atoms, 36 k-points): 7 s on 16 vCPUs (AMD EPYC).", "Our DFT code, HSE06 single point with band energies (32 atoms, 18 k-points, bands at 2 k-points): 1.8 min on 16 vCPUs (AMD EPYC).", "Our DFT code, r²SCAN single point with band energies (32 atoms, 60 k-points, bands at 4 k-points): 11 s on 16 vCPUs (AMD EPYC).", "Our DFT code, r²SCAN DFPT Γ-point phonons, permittivity and Born charges with their ground state (32 atoms, 36 k-points, further k-points of its own for the field's response): 86 s on 16 vCPUs (AMD EPYC).", "pydefect, finite-size charge corrections, 68 runs: 2 to 9 s each on 4 vCPUs, summing to 3.4 min.", "Its runs, timed or not, include those on the perfect crystal, and any on an element, but not those behind its hull of competing phases."]}}